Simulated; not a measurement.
{"material": "amorphous Si₇₉P₂₁ oxide", "family": "silicate glasses and oxynitrides", "design": {"base": "Si", "second": "P", "second_percent": 21, "third": null, "third_percent": 0, "fourth": null, "fourth_percent": 0, "nitrogen": 0}, "nominal_atomic_percent": {"O": 67.79, "P": 6.76, "Si": 25.44}, "method": "One cell of this glass, which learned potentials quenched from the melt and DFT then relaxed. One cell's values scatter about the glass's. Springs kept the hot anions from pairing. So fast a quench leaves more disorder than a real glass has, and the composition may really crystallise or unmix. VASP then calculated the cells in r²SCAN+rVV10 at one k-point, without spin. A learned potential proposes how the ions follow a strain or a field, and directions in which it slides are pinned. That can leave one cell's modulus a fifth too high. The moduli are Voigt's averages, an upper bound. Neighbours are counted within 1.32 times the cation's usual distance to its three nearest anions, and their means are over the cations. The mean bond length averages each kind of bond's median. The formation energy is from the elements' crystals and molecules, with no correction. The electrons' responses are plain r²SCAN's. The spectrum is of independent electrons on a finer mesh, with the empty bands raised by HSE06's shift. Tauc's line is fitted where α is 30,000 to 200,000 per cm, and no gap is given where it ends well below the cells' lowest transitions. The index is at 633 nm, from ε∞ in a finite field, with that spectrum's dispersion.", "check_against_measurements": {"summary": "Against measurements on dense films and bulk glasses of oxides and oxynitrides, this method's mean error, and its root-mean-square error in a change, were: density 1% low and 5% (45 cases); Young's modulus 18% low and 21% (29 cases); index 1% high and 3% (34 cases); dielectric constant κ 3% low and 37% (76 cases); Tauc gap 13% low and 23% (31 cases, and 1 with no value). Over amorphous materials of all sorts, they were 1% high and 2% for 50 bond lengths, and 1% high and 13% for 53 coordination numbers. No formation energy or thermal conductivity was compared.", "properties": {"density": {"bar": "met", "least_change_taken_as_resolved": "12%"}, "Young's modulus": {"bar": "missed, with an error in a change of 21% (23% among films), against a bar of 11% and 64% for predicting no change", "least_change_taken_as_resolved": "26%"}, "refractive index": {"bar": "missed, with an error in a change of 4.1% among films, against a bar of 3.5% and 19% for predicting no change", "least_change_taken_as_resolved": "7%"}, "dielectric constant κ": {"bar": "missed, with an error in a change of 37% (45% among films), against a bar of 15% and 90% for predicting no change", "least_change_taken_as_resolved": "57%"}, "Tauc gap": {"bar": "missed, with an error in a change of 23%, against a bar of 9% and 39% for predicting no change", "least_change_taken_as_resolved": "26%"}, "mean bond length": {"bar": "missed, with an error in a change of 2.7% among films, against a bar of 2% and 22% for predicting no change", "least_change_taken_as_resolved": "4%"}, "mean coordination number": {"bar": "missed, with an error in a change of 13% (15% among films), against a bar of 10% and 69% for predicting no change", "least_change_taken_as_resolved": "17%"}}}, "atoms_in_the_cell": {"O": 67, "P": 6, "Si": 26}, "density_g_per_cm3": 2.503, "youngs_modulus_gpa": 78.375, "mean_coordination": 4.031, "mean_bond_length_angstrom": 1.612, "formation_energy_ev_per_atom": -2.802, "static_dielectric_constant": 4.386, "refractive_index": 1.519, "tauc_gap_ev": 7.87, "bulk_modulus_gpa": 52.701, "shear_modulus_gpa": 31.296, "electronic_dielectric_constant": 2.282, "hse06_gap_between_levels_at_gamma_ev": 6.417, "failures": [], "structure_from_the_learned_potential": {"cubic_cell_side_angstrom": 10.957, "positions_angstrom": {"O": [[9.428, 4.823, 3.339], [9.945, 5.428, 0.516], [7.332, 5.416, 7.889], [8.79, 7.752, 4.461], [2.18, 10.56, 1.98], [0.406, 7.373, 4.953], [6.725, 6.906, 2.901], [8.97, 3.443, 5.497], [7.598, 7.967, 7.87], [0.281, 6.575, 2.506], [5.072, 6.205, 8.724], [6.869, 1.203, 2.035], [10.925, 0.551, 1.308], [7.662, 9.744, 5.911], [2.615, 9.93, 4.437], [9.036, 9.974, 2.311], [5.377, 9.379, 9.716], [5.241, 2.697, 0.536], [5.066, 10.826, 0.833], [9.066, 7.726, 1.338], [9.365, 0.784, 5.644], [9.645, 9.68, 10.789], [2.212, 2.07, 1.193], [10.11, 2.618, 0.398], [9.764, 2.21, 7.702], [6.038, 3.961, 9.407], [4.407, 5.816, 2.11], [10.328, 9.071, 6.498], [3.084, 4.766, 8.778], [9.485, 10.609, 8.368], [2.532, 6.391, 3.737], [9.212, 1.439, 3.14], [8.971, 3.925, 9.54], [2.902, 3.867, 2.976], [7.453, 0.99, 7.369], [0.451, 7.506, 0.088], [3.342, 6.108, 6.707], [2.924, 3.612, 5.833], [1.019, 0.0, 7.704], [0.928, 4.349, 7.266], [6.997, 0.994, 4.653], [9.428, 6.569, 6.599], [0.61, 4.391, 9.723], [0.484, 2.434, 5.6], [3.52, 10.861, 8.45], [6.29, 5.434, 0.604], [1.623, 0.426, 10.246], [7.411, 3.308, 3.564], [7.292, 9.414, 0.68], [1.888, 6.775, 9.205], [2.052, 1.395, 3.71], [3.595, 8.101, 8.18], [0.781, 4.808, 4.643], [5.293, 4.31, 7.047], [8.294, 1.563, 9.819], [6.382, 7.567, 5.525], [5.27, 7.979, 0.976], [4.38, 1.665, 2.687], [0.276, 10.629, 3.69], [2.103, 2.31, 8.57], [7.531, 5.373, 4.894], [5.459, 9.517, 7.193], [9.515, 6.329, 9.106], [4.631, 5.069, 4.613], [2.427, 8.927, 10.473], [0.394, 8.694, 8.873], [7.676, 3.28, 0.526]], "P": [[8.812, 9.231, 0.93], [8.875, 2.789, 10.621], [5.903, 5.01, 8.284], [1.861, 10.77, 3.531], [1.378, 8.068, 9.927], [8.442, 4.275, 4.259]], "Si": [[10.115, 5.041, 9.922], [4.382, 9.466, 8.429], [6.712, 8.683, 6.674], [3.61, 5.271, 3.363], [6.238, 3.897, 0.092], [7.371, 6.943, 4.389], [4.017, 4.793, 6.083], [3.321, 6.458, 8.336], [2.108, 0.676, 8.724], [9.969, 7.759, 5.619], [5.368, 1.329, 1.466], [1.302, 3.823, 5.793], [9.936, 2.234, 6.087], [5.695, 9.403, 0.315], [5.728, 6.583, 1.65], [7.804, 0.369, 5.899], [0.942, 6.262, 3.937], [7.63, 1.703, 3.342], [1.717, 3.912, 8.636], [2.897, 2.306, 2.64], [8.769, 1.077, 8.337], [10.423, 6.805, 1.167], [10.113, 0.206, 2.618], [10.811, 9.837, 7.848], [8.491, 6.611, 7.899], [1.495, 0.644, 0.849]]}}, "structure_relaxed_by_dft": {"cubic_cell_side_angstrom": 10.966, "positions_angstrom": {"O": [[9.454, 4.839, 3.361], [9.93, 5.433, 0.524], [7.329, 5.425, 7.893], [8.799, 7.759, 4.465], [2.177, 10.567, 1.996], [0.407, 7.367, 4.959], [6.737, 6.911, 2.898], [8.982, 3.451, 5.5], [7.6, 7.98, 7.871], [0.279, 6.59, 2.507], [5.074, 6.201, 8.729], [6.879, 1.217, 2.037], [10.942, 0.551, 1.304], [7.662, 9.758, 5.909], [2.602, 9.944, 4.453], [9.038, 9.997, 2.297], [5.384, 9.395, 9.72], [5.242, 2.698, 0.538], [5.083, 10.834, 0.84], [9.077, 7.751, 1.335], [9.372, 0.788, 5.653], [9.669, 9.698, 10.799], [2.237, 2.06, 1.188], [10.093, 2.612, 0.416], [9.77, 2.21, 7.714], [6.045, 3.967, 9.409], [4.419, 5.819, 2.105], [10.334, 9.071, 6.508], [3.081, 4.77, 8.813], [9.488, 10.61, 8.378], [2.536, 6.405, 3.724], [9.227, 1.447, 3.147], [8.975, 3.92, 9.554], [2.913, 3.87, 2.977], [7.456, 0.989, 7.378], [0.436, 7.488, 0.067], [3.345, 6.096, 6.717], [2.933, 3.597, 5.845], [1.011, 0.002, 7.711], [0.937, 4.356, 7.278], [7.008, 1.009, 4.655], [9.428, 6.57, 6.602], [0.598, 4.395, 9.737], [0.487, 2.437, 5.615], [3.516, 10.864, 8.453], [6.297, 5.441, 0.596], [1.631, 0.411, 10.253], [7.436, 3.324, 3.562], [7.313, 9.421, 0.654], [1.875, 6.785, 9.192], [2.052, 1.396, 3.712], [3.602, 8.102, 8.202], [0.805, 4.812, 4.651], [5.299, 4.307, 7.055], [8.302, 1.562, 9.831], [6.39, 7.566, 5.53], [5.291, 7.988, 0.97], [4.391, 1.666, 2.698], [0.275, 10.642, 3.69], [2.094, 2.313, 8.583], [7.545, 5.377, 4.894], [5.454, 9.522, 7.191], [9.505, 6.332, 9.118], [4.633, 5.076, 4.613], [2.413, 8.912, 10.499], [0.395, 8.705, 8.886], [7.671, 3.279, 0.513]], "P": [[8.825, 9.25, 0.922], [8.873, 2.788, 10.633], [5.906, 5.012, 8.286], [1.857, 10.784, 3.543], [1.368, 8.062, 9.931], [8.461, 4.286, 4.267]], "Si": [[10.111, 5.046, 9.938], [4.386, 9.471, 8.433], [6.713, 8.695, 6.671], [3.615, 5.281, 3.357], [6.233, 3.903, 0.086], [7.377, 6.948, 4.388], [4.024, 4.784, 6.082], [3.319, 6.457, 8.345], [2.105, 0.677, 8.728], [9.981, 7.761, 5.622], [5.377, 1.332, 1.472], [1.312, 3.823, 5.804], [9.945, 2.24, 6.096], [5.708, 9.414, 0.31], [5.739, 6.591, 1.648], [7.808, 0.374, 5.902], [0.945, 6.264, 3.934], [7.644, 1.716, 3.342], [1.714, 3.915, 8.657], [2.905, 2.308, 2.646], [8.775, 1.073, 8.348], [10.425, 6.809, 1.168], [10.124, 0.216, 2.615], [10.816, 9.841, 7.856], [8.489, 6.62, 7.903], [1.506, 0.636, 0.848]]}}, "run_times": ["melt and quench on the learned potential PET-MAD-S 1.6, 6 runs (96 to 103 atoms): 3,487 to 7,822 s each on 4 vCPUs (AMD EPYC, Intel Xeon).", "r²SCAN+rVV10 relaxation in VASP, 6 runs (96 to 103 atoms): 222 to 400 s each on 16 vCPUs (AMD EPYC, Intel Xeon).", "r²SCAN response to a field in VASP, 4 runs (96 to 103 atoms): 679 to 1,513 s each on 16 vCPUs (AMD EPYC, Intel Xeon).", "r²SCAN+rVV10 force constants in VASP, 4 runs (96 to 103 atoms): 405 to 556 s each on 16 vCPUs (AMD EPYC, Intel Xeon).", "r²SCAN+rVV10 elastic constants in VASP, 6 runs (96 to 103 atoms): 560 to 1,078 s each on 16 vCPUs (AMD EPYC, Intel Xeon).", "HSE06 levels in VASP, 4 runs (96 to 103 atoms): 90 to 153 s each on 16 vCPUs (AMD EPYC).", "r²SCAN optical spectrum in VASP, 4 runs (96 to 103 atoms): 426 to 744 s each on 16 vCPUs (AMD EPYC, Intel Xeon).", "r²SCAN response to a field in VASP (again, by damped steps, as the Born charges had missed their sum rule), 2 runs (99 to 103 atoms): 1,338 to 1,549 s each on 16 vCPUs (AMD EPYC, Intel Xeon)."]}